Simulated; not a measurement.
{"series": "Capture at the levels of O_N–v_Si in β-Si₃N₄", "what_changes": "the charge", "about": "These values are gathered from the members' own records, and the series may have further members that aren't given here. A pair of members is compared in the methods that have both. The methods disagree on it if two put it in opposite orders, each by more than any stated margin, and it's otherwise too close to tell if one is within that margin. Signs are counted likewise. A percentage is null where the mean size is within the margin. Agreement between methods doesn't show that they're right.", "quantities": [{"quantity": "the level above the valence band, in eV", "methods_and_checks": ["DFT, in supercells of 120 to 224 sites, with the screened hybrid HSE06, r²SCAN with 1/ε∞ of exact exchange (DD-r²SCAN), the middle-range hybrid HISS and plain r²SCAN. Each has its own band edges and its own curves, along the line between the two charges' minima. A small v is a vacancy. HSE06's levels passed their lab check, missing 55 measured ones, mostly in Si, Ge and GaN, by 0.13 eV on average (10% of the gap), while HISS's and r²SCAN's failed it. HSE06's differences within a host missed by 0.14 eV, nearly their own mean size, its only three in oxides were about 0.4 eV too shallow, and no gate oxide or silicon nitride was checked."], "members": [{"member": "(0/-1)", "HSE06": 1.23, "DD-r²SCAN": 1.85, "HISS": 1.77, "r²SCAN": 0.67}, {"member": "(-1/-2)", "note": "-2 is never the stable charge. Its own record has further notes.", "HSE06": 2.7, "DD-r²SCAN": 2.91, "HISS": 3.07, "r²SCAN": 1.76}, {"member": "(-2/-3)", "note": "-2 is never the stable charge.", "HSE06": 2.42, "DD-r²SCAN": 3.06, "HISS": 2.97, "r²SCAN": 1.93}], "agreement": {"margin": 0.03, "all methods": {"on_each_member's_sign": {"disagree": 0}}, "DD-r²SCAN against HSE06": {"on_each_member's_sign": {"disagree": 0}, "mean_difference": 0.49, "mean_absolute_difference_as_percent_of_the_mean_size": 23.1, "mean_absolute_difference_in_changes_between_members_as_percent_of_their_mean_size": 29.3}, "HISS against HSE06": {"on_each_member's_sign": {"disagree": 0}, "on_each_pair's_order": {"disagree": 0}, "mean_difference": 0.487, "mean_absolute_difference_as_percent_of_the_mean_size": 23.0, "mean_absolute_difference_in_changes_between_members_as_percent_of_their_mean_size": 12.2}, "r²SCAN against HSE06": {"on_each_member's_sign": {"disagree": 0}, "mean_difference": -0.663, "mean_absolute_difference_as_percent_of_the_mean_size": 31.3, "mean_absolute_difference_in_changes_between_members_as_percent_of_their_mean_size": 30.6}}}, {"quantity": "the mean of the two charges' relaxation energies, in eV", "methods_and_checks": ["DFT, in supercells of 120 to 224 sites, with the screened hybrid HSE06, r²SCAN with 1/ε∞ of exact exchange (DD-r²SCAN), the middle-range hybrid HISS and plain r²SCAN. Each has its own band edges and its own curves, along the line between the two charges' minima. A small v is a vacancy. These missed their lab check: 20 in HSE06, mostly in GaN, were too large by 0.17 eV on average (53% of their mean), as an offset and not a factor, though changes within a host were good to 28%."], "members": [{"member": "(0/-1)", "note": "r²SCAN's rests on an extended curve.", "HSE06": 0.86, "DD-r²SCAN": 0.94, "HISS": 0.99, "r²SCAN": 0.71}, {"member": "(-1/-2)", "note": "-2 is never the stable charge. Its own record has further notes.", "HSE06": 2.76, "DD-r²SCAN": 2.98, "HISS": 3.21, "r²SCAN": 2.37}, {"member": "(-2/-3)", "note": "-2 is never the stable charge.", "HSE06": 0.8, "DD-r²SCAN": 0.93, "r²SCAN": 0.61}]}, {"quantity": "the classical barrier to capturing an electron, in eV, where the level is in the gap and the curves give one under 2.5", "methods_and_checks": ["DFT, in supercells of 120 to 224 sites, with the screened hybrid HSE06, r²SCAN with 1/ε∞ of exact exchange (DD-r²SCAN), the middle-range hybrid HISS and plain r²SCAN. Each has its own band edges and its own curves, along the line between the two charges' minima. A small v is a vacancy. These missed their lab check: half of 16 in HSE06 were 0.12 to 2.3 eV where the measured activation energy is under 0.09, so a high one doesn't show that the real capture is slow."], "members": [{"member": "(0/-1)", "note": "HSE06's is over 2.5."}, {"member": "(-1/-2)", "note": "-2 is never the stable charge. Its own record has further notes. In HSE06, DD-r²SCAN, HISS and r²SCAN the carrier moves to other atoms on the way to the conduction band, and the curves follow it.", "HSE06": 0.0, "HISS": 0.0, "r²SCAN": 0.0}, {"member": "(-2/-3)", "note": "-2 is never the stable charge."}]}, {"quantity": "the classical barrier to capturing a hole, in eV, where the level is in the gap and the curves give one under 2.5", "methods_and_checks": ["DFT, in supercells of 120 to 224 sites, with the screened hybrid HSE06, r²SCAN with 1/ε∞ of exact exchange (DD-r²SCAN), the middle-range hybrid HISS and plain r²SCAN. Each has its own band edges and its own curves, along the line between the two charges' minima. A small v is a vacancy. These missed their lab check: half of 16 in HSE06 were 0.12 to 2.3 eV where the measured activation energy is under 0.09, so a high one doesn't show that the real capture is slow."], "members": [{"member": "(0/-1)", "note": "HSE06's, DD-r²SCAN's and r²SCAN's rest on an extended curve.", "HSE06": 0.07, "r²SCAN": 0.0}, {"member": "(-1/-2)", "note": "-2 is never the stable charge. Its own record has further notes. r²SCAN's rests on an extended curve.", "HSE06": 0.05, "HISS": 0.01, "r²SCAN": 0.02}, {"member": "(-2/-3)", "note": "-2 is never the stable charge. HSE06's is 1.6 to 2.4, by where the extension begins. DD-r²SCAN's, HISS's and r²SCAN's rest on an extended curve."}]}]}